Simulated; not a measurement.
{"formula": "C10H17N5O5", "space_group": "P2_1", "property": "Bader charges", "method": {"name": "r²SCAN+rVV10, with Bader's analysis of the density", "program": "our DFT code", "known_error": "In our tests on over 100 crystals, our DFT code's and VASP's mean charges of an element differed by 0.01 e in the median, and by about 0.3 e at most, in perchlorates, where our DFT code's match a calculation with all the electrons."}, "notes": ["Sites are numbered by element in the order of the structure's list, and are given only where an element's atoms differ by 0.05 e or more.", "A Bader charge is not an oxidation state: in a salt it's usually smaller, and in an alloy it also counts how the atoms share the space.", "Our own script averages the atoms' charges, and gives any maximum of the density on a bond between two like atoms of a non-metal or metalloid to those atoms.", "The remaining notes are on the crystal's structure and ground state.", "In a crystal of molecules, the gap in r²SCAN+rVV10 was typically 35 to 45% narrower than by G₀W₀ in our tests."], "caution": "The crystal's structure or ground state is in some doubt; see the notes after the results.", "values": {"mean_charges_e": {"C": 0.78, "H": 0.3, "O": -1.28, "N": -1.3}, "charges_of_unlike_sites_e": {"C1": 0.36, "C2": 1.07, "C3": 0.44, "C4": 0.04, "C5": 0.28, "C6": 1.74, "C7": 0.39, "C8": 1.57, "C9": 0.35, "C10": 1.52, "H1": 0.15, "H2": 0.1, "H3": 0.64, "H4": 0.53, "H5": 0.62, "H6": 0.03, "H7": 0.09, "H8": 0.04, "H9": 0.52, "H10": 0.12, "H11": 0.53, "H12": 0.09, "H13": 0.5, "H14": 0.1, "H15": 0.06, "H16": 0.51, "H17": 0.51, "N1": -1.37, "N2": -1.3, "N3": -1.34, "N4": -1.17, "N5": -1.33}, "mean_basin_volumes_Å3": {"C": 7.5, "H": 4.4, "O": 18.2, "N": 13.9}}, "structure": {"cell": {"a": 11.582, "b": 4.672, "c": 12.179, "beta": 106.36}, "sites": [["C", "2a", 0.0097, 0, 0.1182], ["C", "2a", 0.0487, 0.6452, 0.2412], ["C", "2a", 0.1295, 0.9307, 0.1449], ["C", "2a", 0.2278, 0.0636, 0.1052], ["C", "2a", 0.2944, 0.3451, 0.4823], ["C", "2a", 0.3007, 0.8836, 0.7865], ["C", "2a", 0.3421, 0.0904, 0.206], ["C", "2a", 0.3472, 0.1672, 0.4044], ["C", "2a", 0.3752, 0.6989, 0.8851], ["C", "2a", 0.4429, 0.2356, 0.1695], ["H", "2a", 0.0329, 0.4806, 0.2978], ["H", "2a", 0.0419, 0.6617, 0.9378], ["H", "2a", 0.014, 0.9602, 0.5157], ["H", "2a", 0.1273, 0.2906, 0.8197], ["H", "2a", 0.1235, 0.7997, 0.5985], ["H", "2a", 0.1996, 0.2749, 0.0688], ["H", "2a", 0.2033, 0.2702, 0.4763], ["H", "2a", 0.2494, 0.9359, 0.0382], ["H", "2a", 0.264, 0.4388, 0.273], ["H", "2a", 0.2907, 0.5703, 0.4583], ["H", "2a", 0.3448, 0.4787, 0.6502], ["H", "2a", 0.3189, 0.5289, 0.9035], ["H", "2a", 0.3552, 0.1178, 0.6337], ["H", "2a", 0.3699, 0.8762, 0.238], ["H", "2a", 0.4063, 0.8356, 0.9601], ["H", "2a", 0.4588, 0.34, 0.6038], ["H", "2a", 0.4823, 0.3497, 0.8515], ["O", "2a", 0.0386, 0.7795, 0.5573], ["O", "2a", 0.2574, 0.1091, 0.8119], ["O", "2a", 0.2888, 0.7974, 0.6846], ["O", "2a", 0.4111, 0.9562, 0.4423], ["O", "2a", 0.4491, 0.4998, 0.1661], ["N", "2a", 0.0397, 0.3159, 0.8198], ["N", "2a", 0.1527, 0.7082, 0.2223], ["N", "2a", 0.3161, 0.2551, 0.2965], ["N", "2a", 0.3692, 0.3158, 0.6019], ["N", "2a", 0.476, 0.5664, 0.8573]], "relaxed_in": "r²SCAN+rVV10", "starting_structure": "a measured one from the Crystallography Open Database"}, "ground_state": {"method": "r²SCAN+rVV10", "program": "our DFT code", "energy_above_hull_meV_per_atom": 135, "magnetic_order": "none"}, "notes_on_the_results": {"notes": ["The basins leave out 2% of the cell, where the density is under 0.001 electrons per bohr³.", "The remaining notes are on the crystal's structure and ground state.", "The crystal's relaxation moved far from the starting structure."]}, "run_times": {"this_property": ["Our DFT code, r²SCAN+rVV10 single point with Bader charges (74 atoms, 60 k-points): 65 s on 16 vCPUs (Intel Xeon)."]}}